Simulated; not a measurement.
{"formula": "Nb2B3", "space_group": "Cmcm", "property": "pair of antisites", "of": {"defect": "B and Nb on each other's sites", "ends_as": "another defect, in which an exchanged atom lies far from the site that it was given", "charge": 0}, "method": {"name": "r²SCAN supercell, relaxed in a fixed cell", "program": "dft", "known_error": "It wasn't checked against measurement; in seven tests a larger cell changed it by up to 0.34 eV, and may change it by more where the two atoms aren't neighbours or leave their sites."}, "notes": ["Two nearby atoms of unlike elements, from among B and Nb, were exchanged in a supercell of 90 atoms that repeats every 9.4 Å, and all atoms were relaxed in the fixed cell.", "An element's sites are numbered in the order in which the structure lists them."], "caution": "Some of these results are doubtful; see the notes after them.", "values": {"energy_to_exchange_two_nearby_atoms_eV": 8.23}, "structure": {"cell": {"a": 3.308, "b": 19.487, "c": 3.128}, "sites": [["Nb", "4c", 0, 0.0689, 0.25], ["Nb", "4c", 0, 0.7975, 0.25], ["B", "4c", 0, 0.3844, 0.25], ["B", "4c", 0, 0.477, 0.25], ["B", "4c", 0, 0.6652, 0.25]], "relaxed_in": "r²SCAN", "starting_structure": "a calculated one from the Materials Project"}, "ground_state": {"method": "r²SCAN", "program": "dft", "energy_above_hull_meV_per_atom": 0, "magnetic_order": "none"}, "notes_on_the_results": {"notes": ["The cheapest pair that stays exchanged is B2–Nb2 (3.87 Å), whose exchange takes 8.23 eV.", "The exchanged Nb ends 0.9 Å and the exchanged B ends 1.0 Å from the site that it was given, so the energy is that of what the swap turns into, and not of a plain pair of antisites. The distances that shorten by 0.4 Å or more, to under 3.6 Å, are 1 Nb–Nb from 3.87 to 3.08 Å, 4 B–Nb from 2.93 to 2.39 Å, 2 B–Nb from 3.18 to 2.41 Å, 1 B–B from 2.37 to 1.65 Å, 1 B–B from 2.58 to 1.71 Å, 2 B–Nb from 3.87 to 2.58 Å and 10 more, which may include new bonds. Besides, 2 B and 1 Nb move by 0.9 to 1.6 Å.", "A learned potential (PET-OMat) gave DFT its first guesses. It also pushed the atoms around this pair to look for other minima, and the lowest that it reached in that way led DFT to a higher form. Also relaxed: B2–Nb2 (3.87 Å) from a pushed guess, 0.17 eV higher; B1–Nb2 (3.92 Å) from its first guess, 0.55 eV higher; B1–Nb2 (3.92 Å) from a pushed guess, 0.59 eV higher. B3–Nb2 (2.58 Å) doesn't count, since on relaxing one of the two atoms goes back to its own site. B1–Nb1 (2.45 Å), B1–Nb2 (2.37 Å), B2–Nb1 (2.44 Å), B3–Nb1 (2.50 Å) and B3–Nb2 (2.39 Å) don't count, since in that potential one of the two atoms goes back to its own site. Further pairs were relaxed only with that potential, which puts B1–Nb1 (3.96 Å), B2–Nb1 (3.97 Å), B3–Nb1 (4.01 Å) and 3 more higher, though it can misrank them."]}, "run_times": {"this_property": ["The learned potential PET-OMat, relaxations of a supercell with an antisite pair, 2 runs (90 atoms, 7 defect positions): 46 to 84 s each on 16 vCPUs.", "r²SCAN relaxation in a fixed cell, 7 runs (90 atoms, 16 k-points): from 2.2 min to 5.2 min (both of those: 5 steps) on 16 vCPUs, summing to 24 min.", "r²SCAN single point, 14 runs: from 23 s (10 atoms, 1,296 k-points) to 23 min (90 atoms, 144 k-points) on 16 vCPUs, summing to 71 min.", "r²SCAN single point (10 atoms, 144 k-points): 13 s on 4 vCPUs (Intel Xeon).", "Together these used 26 vCPU-hours.", "Its runs, timed or not, include those on the perfect crystal."]}}